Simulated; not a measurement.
{"formula": "Ga8BiAs7", "space_group": "F-43m", "property": "thermal expansion", "method": {"name": "the quasi-harmonic approximation to first order (Grüneisen's relation), by finite displacements in r²SCAN", "program": "The DFT code for the forces and stresses, with our own scripts for the phonons and their sums", "known_error": "In our test of r²SCAN on 31 insulators without moments, mostly simple and all bonded in three dimensions, the mean coefficient near 300 K was typically 9% from the measured one, and nine in ten were within 20%."}, "notes": ["The phonons are frozen waves at 3 special wavevectors, in supercells of up to 64 atoms, with the crystal pulled and pushed by up to 0.8%.", "The modes and the stiffness are kept as at 0 K, so above 300 K a real crystal's coefficient usually rises further than these do.", "The full quasi-harmonic approximation, which lets the crystal soften as it swells and here, as a simplification, takes each frequency as a straight line in the strain, is no surer than the first order.", "The listed modes are at the volume of 0 K, and their Grüneisen parameters are for pressure from all sides. A single mode's is less sure than a group's, above all at a low frequency.", "Left out are defects, melting and other changes of phase, and any anharmonicity beyond the modes' shift with strain.", "A mean coefficient is over the directions, and at one temperature unless a range is named. The bulk moduli are Reuss's bound. Those at 0 and 300 K are the static lattice's at those temperatures' volumes, so they have only the softening that comes from swelling. The modes are grouped by frequency, and their Grüneisen parameters are weighted by heat capacity. Those, the thermal pressures and any compliances are at the volume of 0 K with zero-point motion, and the mean coefficient is the thermal pressure over three times the modulus there.", "Wavevectors q are in the reciprocal axes of the conventional cell.", "The vibrations are calculated without spin–orbit coupling, which can shift them with such heavy atoms.", "The remaining notes are on the crystal's structure and ground state.", "Without spin–orbit coupling, the gap in r²SCAN of a compound of Pb, Bi or Po can be far wider than the real one, as it is in PbTe and Bi₂Te₃.", "With spin–orbit coupling a gap in r²SCAN is usually too narrow, so it needn't be nearer the real one than the gap without."], "structure": {"cell": {"a": 11.507}, "sites": [["Ga", "16e", 0.1312, 0.1312, 0.1312], ["Ga", "16e", 0.6246, 0.6246, 0.6246], ["Bi", "4a", 0, 0, 0], ["As", "4b", 0.5, 0.5, 0.5], ["As", "24g", 0.0001, 0.25, 0.25]], "relaxed_in": "r²SCAN", "starting_structure": "an ordered model of a disordered alloy, made by putting other elements into a structure from the Materials Project or the Crystallography Open Database and relaxing it with the learned potential PET-OMat"}, "values": {"mean_linear_expansion_at_300_K_1e-6_per_K": 7.1, "mean_linear_expansion_by_temperature_1e-6_per_K": {"100 K": 3.5, "200 K": 6.3, "300 K": 7.1, "400 K": 7.4, "500 K": 7.6, "700 K": 7.7, "1000 K": 7.8, "1300 K": 7.9}, "mean_linear_expansion_from_300_to_1000_K_1e-6_per_K": 7.6, "fully_quasi_harmonic_expansion_at_300_K_1e-6_per_K": 7.3, "mean_gruneisen_parameter_at_300_K": 0.86, "mean_frequency_by_third_of_the_modes_cm-1": {"lowest": 75, "middle": 189, "highest": 247}, "gruneisen_parameter_by_third_of_the_modes": {"lowest": 0.0, "middle": 1.2, "highest": 1.4}, "part_of_mean_expansion_by_third_of_the_modes_1e-6_per_K": {"lowest": -0.1, "middle": 3.4, "highest": 3.8}, "thermal_pressure_at_300_K_MPa_per_K": 1.4, "zero_point_swelling_percent_of_volume": 0.38, "volume_at_300_K_Å3_per_atom": 23.99, "density_at_300_K_g_per_cm3": 5.59, "static_bulk_modulus_GPa": 66, "bulk_modulus_at_0_K_GPa": 65, "bulk_modulus_at_300_K_GPa": 64, "heat_capacity_at_constant_pressure_at_300_K_J_per_K_mol_atoms": 23.5, "specific_heat_at_300_K_J_per_g_K": 0.291, "calculated_wavevectors": [{"at": "q = (1/2, 0, 0)", "percent_of_zone": 25.0, "modes_as_cm-1_and_gruneisen_parameter": [[39, 0.2], [39, 0.2], [55, -0.6], [55, -0.6], [58, 0.6], [66, -0.6], [68, -0.6], [68, 0.6], [75, -0.2], [75, -0.2], [78, -0.4], [78, -0.4], [81, 0.1], [88, -0.1], [88, -0.1], [93, -0.1], [94, -0.2], [166, 0.9], [166, 0.9], [167, 0.9], [174, 1.19], [179, 1.05], [190, 1.3], [190, 1.3], [208, 1.17], [211, 1.22], [218, 1.53], [218, 1.53], [221, 1.34], [228, 1.39], [230, 1.76], [231, 1.57], [231, 1.48], [231, 1.48], [235, 1.56], [235, 1.56], [243, 1.51], [243, 1.51], [244, 1.58], [246, 1.24], [248, 1.46], [250, 1.4], [250, 1.4], [252, 1.45], [255, 1.35], [258, 1.38], [258, 1.38], [271, 1.21]]}, {"at": "q = (1/2, 1/2, 0)", "percent_of_zone": 50.0, "modes_as_cm-1_and_gruneisen_parameter": [[41, -0.2], [53, 0.1], [55, -0.6], [65, -0.4], [65, 0.3], [68, 0.1], [75, -0.3], [78, 0.0], [79, -0.5], [80, 0.3], [85, -0.1], [86, -0.1], [91, -0.1], [92, 0.8], [96, 0.3], [99, 0.3], [108, 0.2], [146, 1.0], [149, 1.1], [163, 1.1], [168, 1.2], [170, 1.03], [174, 1.01], [187, 1.24], [203, 1.28], [207, 1.47], [211, 1.47], [219, 1.41], [225, 1.28], [228, 1.67], [229, 1.5], [230, 1.58], [232, 1.61], [234, 1.36], [235, 1.45], [238, 1.59], [244, 1.41], [244, 1.42], [245, 1.48], [246, 1.53], [248, 1.5], [249, 1.46], [251, 1.37], [251, 1.45], [254, 1.32], [259, 1.39], [260, 1.33], [266, 1.21]]}, {"at": "W", "percent_of_zone": 25.0, "modes_as_cm-1_and_gruneisen_parameter": [[55, -0.2], [56, -0.2], [69, 0.3], [71, 0.1], [72, 0.1], [77, 0.1], [77, 0.1], [83, 0.3], [86, 0.1], [86, 0.0], [86, 0.1], [89, 0.2], [90, 0.1], [107, 0.2], [109, 0.3], [112, 0.2], [127, 1.2], [128, 1.1], [129, 1.0], [135, 1.2], [164, 1.1], [167, 1.1], [171, 1.17], [176, 1.15], [201, 1.35], [201, 1.36], [205, 1.44], [211, 1.36], [225, 1.33], [228, 1.56], [229, 1.54], [231, 1.43], [232, 1.49], [233, 1.63], [233, 1.55], [236, 1.57], [243, 1.58], [243, 1.49], [245, 1.41], [247, 1.53], [249, 1.55], [250, 1.47], [252, 1.4], [254, 1.33], [255, 1.29], [261, 1.32], [261, 1.3], [263, 1.19]]}]}, "ground_state": {"method": "r²SCAN", "program": "dft", "energy_above_hull_meV_per_atom": 37, "magnetic_order": "none"}, "notes_on_the_results": {"notes": ["As a check, a set that samples the zone more coarsely (2 special wavevectors, in supercells of up to 32 atoms) gives a mean coefficient of 7.1 × 10⁻⁶/K and a mean Grüneisen parameter of 0.85. Both sets were chosen by the learned potentials PET-OMAD and PET-MAD, which give 6.2 and 7.1 × 10⁻⁶/K for the mean coefficient, on structures that the potentials relaxed and DFT didn't.", "In the coarser set of wavevectors, the Grüneisen parameters of the groups of modes differ by up to 0.08, and their mean frequencies by up to 4%.", "Modes with a negative Grüneisen parameter cancel 6% of what the rest adds to the mean coefficient. In the coarser set that share is 8%.", "In DFT the crystal has no imaginary mode at the wavevectors that were calculated for these numbers, near the volume that zero-point motion gives it. The electrons are smeared by 0.25 eV, which can hide an instability that comes from states near the Fermi level. The crystal is stable throughout the zone in the learned potentials PET-OMAD, PET-MAD and PET-OMat, on structures that the potentials relaxed and DFT didn't.", "A separate calculation of its harmonic spectrum, by frozen waves, found no imaginary mode at its own wavevectors."]}, "run_times": {"this_property": ["The learned potential PET-OMAD, relaxation, and quasi-harmonic phonons in supercells (16-atom unit cell): 52 s on 4 vCPUs (Intel Xeon).", "The learned potential PET-MAD, relaxation, and quasi-harmonic phonons in supercells (16-atom unit cell): 77 s on 4 vCPUs (Intel Xeon).", "The learned potential PET-OMat, relaxation, and quasi-harmonic phonons in supercells (16-atom unit cell): 51 s on 4 vCPUs (AMD EPYC).", "r²SCAN single point, 12 runs (16 atoms, 5×5×5 k-mesh): 30 to 36 s each on 4 vCPUs (AMD EPYC), summing to 6.7 min.", "r²SCAN single point, 96 runs: from 35 s (32 atoms, 32 k-points) to 3.7 min (64 atoms, 3×3×3 k-mesh) on 16 vCPUs, summing to 2.2 h.", "Together these used 35 vCPU-hours."]}}